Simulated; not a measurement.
{"formula": "MgTaRu2", "space_group": "P4/mmm", "property": "plasma frequency and Fermi velocity", "method": {"name": "r²SCAN", "program": "The DFT code and BoltzTraP2 26.3.1", "known_error": "In our tests on 28 metals, its plasma frequencies missed the measured ones by 13% in the median and were mostly too high, most of all in the magnets Fe and FeSn, at 1.7 and 2.6 times the measured."}, "notes": ["BoltzTraP2 interpolated the bands from 726 irreducible k-points. The sums over the Fermi surface are at 300 K, without spin–orbit coupling. The plasma frequency is Drude's, unscreened. All electrons are taken to have one mean free path λ, which isn't calculated. Correlations that make electrons heavier are left out."], "structure": {"cell": {"a": 3.129, "c": 6.252}, "sites": [["Mg", "1a", 0, 0, 0], ["Ta", "1b", 0, 0, 0.5], ["Ru", "2h", 0.5, 0.5, 0.26]], "relaxed_in": "r²SCAN", "starting_structure": "a calculated one from the Open Quantum Materials Database"}, "values": {"plasma_frequency_eV": 5.22, "rms_fermi_velocity_1e5_m_per_s": 5.66, "resistivity_times_mean_free_path_1e-16_ohm_m2": 11.2, "lowest_plasma_frequency_eV": 4.32, "highest_plasma_frequency_eV": 5.62, "resistivity_times_mean_free_path_along_best_axis_1e-16_ohm_m2": 10.3, "resistivity_times_mean_free_path_along_worst_axis_1e-16_ohm_m2": 13.8}, "ground_state": {"method": "r²SCAN", "program": "dft", "energy_above_hull_meV_per_atom": 0, "magnetic_order": "none"}, "notes_on_the_results": {"notes": ["The plasma frequency is 5.62 eV in the ab plane and 4.32 along c, with a root mean square of 5.22. On their own k-mesh, these sums have 0.50 states per eV and atom at the Fermi level.", "The resistivity times λ is 10.3 × 10⁻¹⁶ Ω m² in the ab plane and 13.8 along c, with a harmonic mean of 11.2."]}, "run_times": {"this_property": ["r²SCAN single point with band energies, 5 runs (4 atoms, 810 k-points): from 8 s (bands at 288 k-points) to 19 s (bands at 320 k-points) on 4 vCPUs, summing to 65 s.", "BoltzTraP2, band interpolation and Boltzmann transport, 3 runs (4 atoms, 5 bands): from 10 s (288 irreducible k-points) to 15 s (726 irreducible k-points) on 4 vCPUs (AMD EPYC), summing to 36 s.", "Together these used 6.7 vCPU-minutes."]}}